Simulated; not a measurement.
{"formula": "NaIn(AsO4)F", "space_group": "C2/c", "property": "spin–orbit splittings at the band edges", "method": {"name": "r²SCAN with spin–orbit coupling", "program": "dft", "known_error": "In our tests on 11 semiconductors with no atom heavier than tellurium, r²SCAN's split-off energies were typically 5% under the measured ones (in Carrier and Wei, arXiv:cond-mat/0403409), while its gaps are usually too narrow, and its spin splittings have had only one test against measurement (Sakano et al., arXiv:1205.3005)."}, "notes": ["The bands, and so the gap, were made self-consistent with spin–orbit coupling, with no atom moved.", "The crystal has an inversion, which with time reversal keeps every level twofold, so no band's spins are split.", "The remaining notes are on the crystal's structure and ground state.", "The gap in r²SCAN is typically 20 to 30% too narrow, by our tests."], "values": {"r²SCAN_gap_without_the_coupling_eV": 3.54, "r²SCAN_gap_with_the_coupling_eV": 3.54, "valence_top_at": "Γ", "conduction_bottom_at": "Γ", "valence_spin_splitting_meV": 0, "valence_spin_splitting_coefficient_α_eV_Å": 0, "conduction_spin_splitting_meV": 0, "conduction_spin_splitting_coefficient_α_eV_Å": 0}, "structure": {"cell": {"a": 6.9, "b": 8.952, "c": 7.708, "beta": 115.66}, "sites": [["Na", "4e", 0, 0.3414, 0.25], ["In", "4a", 0, 0, 0], ["As", "4e", 0, 0.6859, 0.25], ["O", "8f", 0.1203, 0.2078, 0.6427], ["O", "8f", 0.1776, 0.4302, 0.9157], ["F", "4e", 0, 0.0952, 0.25]], "relaxed_in": "r²SCAN", "starting_structure": "a calculated one from the Open Quantum Materials Database"}, "ground_state": {"method": "r²SCAN", "program": "dft", "energy_above_hull_meV_per_atom": 0, "magnetic_order": "none"}, "notes_on_the_results": {"notes": ["Without the coupling, neither edge is a threefold level that lies clear of the other bands, so no split-off energy is given."]}, "run_times": {"this_property": ["r²SCAN+SOC single point with band energies (16 atoms, 45 k-points, with a search for the band edges over many further k-points): 17 s on 16 vCPUs (AMD EPYC)."]}}